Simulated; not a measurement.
{"material": "CaAu2Ge2", "space_group": "I4/mmm (139)", "method": "Plane-wave PAW DFT in our DFT code, on a perfect, fully ordered crystal, which may really be disordered, or stable only at another pressure or temperature. The main method, r²SCAN, relaxed it at 0 K within its space group, and searched its primitive cell for a lower electronic or magnetic state. Its Fermi surface is in r²SCAN, PBEsol, LAK (the meta-GGA of Lebeda, Aschebrock and Kümmel), HSE06 and r²SCAN with spin–orbit coupling, all from that structure and any moments, with no further search. Spin–orbit coupling is left out unless it's named. The interpolated bands were cut into sheets at a row of energies, for a thermal mean at 295 K, and Chambers's formula was summed over the electrons' semiclassical orbits on them, without magnetic breakdown. Except in any section on phonons, the scattering isn't calculated. Every state is assumed to have either the same mean free path λ or the same relaxation time, whose size then cancels from the weak-field Hall coefficient.", "definitions": "The Hall tensor R is that of E = (R B) × J, and is negative for electrons. Its mean is a third of its trace. The Hall density is 1/|eR|, from that mean, and counts the carriers only for a single round pocket. ρλ is the resistivity times an equal path, and its mean is that of the mean conductivity. The Hall mobility is the size of the mean R over the mean resistivity, so in an anisotropic metal it mixes directions. It's left out where the anisotropy is extreme, or puts it above the mobility for every choice of axes. The ballistic conductance is per area of the named plane. x lies along a, y in the plane of a and b, and z at right angles to both.", "tests": "Our tests, as shares of a Hall tensor's largest component (or of 0.5e-10 m³/C, if that is more), for assumed scattering: in the main method, finer meshes and sheets moved about 4,000 metals' tensors at 0 K by a median 0.3%, about one in 100 by over 10%, and the worst by 56%. Our own sum over the triangles stands in for the orbits where the usual sheets failed, where ρλ differs over tenfold between directions, or where the tensors at 0 and 295 K lie very far apart. In PBEsol, VASP with BoltzTraP2 repeated 131 cells of up to 8 atoms within a median 2.5% for equal paths and 5% for equal times, though a tenth were over about 20% off, and the worst 73%. The finer settings moved the mean transverse magnetoresistance at 100 T nm by a median 0.3% of itself and up to 20%, where it's over 0.001%. HSE06's k-mesh is twice as coarse as the others', and neither it nor the phonons' meshes were tested.", "lab_check": "Our Hall coefficients missed their lab check, which was fixed beforehand for equal paths. In 15 nonmagnetic compounds at room temperature, two of them silicides and none an aluminide, the main method's differed from the measured ones by a median 59%, with one sign wrong, and 5 of 14 elements' signs were wrong too. For equal times the compounds' differed by 57%, with no sign wrong. With the phonons' own scattering they differed by 39%, with no sign wrong, in the 14 that gave a value. Most of the measurements are of films or were read off figures, and three doubtful ones were left out. Other studies of three of our worst misses, which we looked for only afterwards, differ from those used by up to tenfold and lie nearer to ours, so these figures may overstate our errors up to twofold.", "series": ["Crystals in I4/mmm with 1 Ca, 2 Ge and 2 X in the primitive cell: Hall coefficients"], "doubts": ["Some of these results are doubtful; see the notes after them."], "with_the_phonons'_scattering": "Its phonons weren't calculated, so its stability is unchecked too.", "Hall_coefficient_at_295_K_for_assumed_scattering_1e-10_m3_C": {"r²SCAN": {"equal_mean_free_paths": {"field along a": 1.58, "field along c": -0.743, "mean": 0.805}, "equal_relaxation_times": {"field along a": 1.31, "field along c": -0.481, "mean": 0.713}}, "PBEsol": {"equal_mean_free_paths": {"field along a": 1.78, "field along c": -0.76, "mean": 0.934}, "equal_relaxation_times": {"field along a": 1.72, "field along c": -0.509, "mean": 0.976}}, "LAK": {"equal_mean_free_paths": {"field along a": 1.48, "field along c": -0.709, "mean": 0.752}, "equal_relaxation_times": {"field along a": 1.04, "field along c": -0.44, "mean": 0.544}}, "HSE06": {"equal_mean_free_paths": {"field along a": 1.47, "field along c": -0.633, "mean": 0.772}, "equal_relaxation_times": {"field along a": 0.964, "field along c": -0.406, "mean": 0.507}}, "r²SCAN with spin–orbit coupling": {"equal_mean_free_paths": {"field along a": 1.62, "field along c": -0.894, "mean": 0.784}, "equal_relaxation_times": {"field along a": 1.54, "field along c": -0.638, "mean": 0.814}}}, "its_mean_for_equal_paths": {"sign": "All 5 methods with a value have it positive, though they share that assumption.", "range_across_methods_1e-10_m3_C": 0.182, "as_percent_of_their_mean_size": 22.0}, "from_that_mean": {"r²SCAN": {"sign": "as of holes", "Hall_density_1e22_per_cm3": 7.75, "Hall_density_per_atom": 1.59, "Hall_mobility_for_each_nm_of_path_cm2_V_s": 0.562}, "PBEsol": {"sign": "as of holes", "Hall_density_1e22_per_cm3": 6.68, "Hall_density_per_atom": 1.37, "Hall_mobility_for_each_nm_of_path_cm2_V_s": 0.66}, "LAK": {"sign": "as of holes", "Hall_density_1e22_per_cm3": 8.3, "Hall_density_per_atom": 1.7, "Hall_mobility_for_each_nm_of_path_cm2_V_s": 0.519}, "HSE06": {"sign": "as of holes", "Hall_density_1e22_per_cm3": 8.09, "Hall_density_per_atom": 1.65, "Hall_mobility_for_each_nm_of_path_cm2_V_s": 0.535}, "r²SCAN with spin–orbit coupling": {"sign": "as of holes", "Hall_density_1e22_per_cm3": 7.96, "Hall_density_per_atom": 1.63, "Hall_mobility_for_each_nm_of_path_cm2_V_s": 0.534}}, "by_band_in_r²SCAN_for_equal_paths": {"about": "The bands near the Fermi level, upwards in energy, but for those with next to no part. Two that a screw axis sticks together on a face of the zone count as one.", "bands": [{"percent_of_the_conductivity": 7.7, "part_of_the_mean_Hall_coefficient_1e-10_m3_C": 0.693}, {"percent_of_the_conductivity": 52.4, "part_of_the_mean_Hall_coefficient_1e-10_m3_C": 1.46}, {"percent_of_the_conductivity": 39.8, "part_of_the_mean_Hall_coefficient_1e-10_m3_C": -1.35}]}, "magnetoresistance": {"about": "The rise of the resistivity in a field, in % and to no finer than 0.001, for equal paths. It depends only on the field times the path. A mean is over fields and currents along x, y and z. These values have no lab check.", "transverse_mean": {"r²SCAN": {"100 T nm": 0.89, "1000 T nm": 25.0}, "PBEsol": {"100 T nm": 1.0, "1000 T nm": 26.0}, "LAK": {"100 T nm": 0.84, "1000 T nm": 25.0}, "HSE06": {"100 T nm": 0.83, "1000 T nm": 24.0}, "r²SCAN with spin–orbit coupling": {"100 T nm": 0.69, "1000 T nm": 24.0}}, "longitudinal_mean": {"r²SCAN": {"100 T nm": 0.25, "1000 T nm": 8.0}, "PBEsol": {"100 T nm": 0.25, "1000 T nm": 7.8}, "LAK": {"100 T nm": 0.25, "1000 T nm": 8.2}, "HSE06": {"100 T nm": 0.25, "1000 T nm": 8.3}, "r²SCAN with spin–orbit coupling": {"100 T nm": 0.19, "1000 T nm": 7.5}}, "in_r²SCAN_at_100_T_nm": {"field along x": {"current along x": 0.26, "current along y": 0.54, "current along z": 1.9}, "field along y": {"current along x": 0.54, "current along y": 0.26, "current along z": 1.9}, "field along z": {"current along x": 0.25, "current along y": 0.25, "current along z": 0.24}}}, "Fermi_surface": {"r²SCAN": {"rho_lambda_1e-16_ohm_m2": {"along a": 17.5, "along c": 10.5, "mean": 14.3}, "mean_speed_1e5_m_s": 10.0, "ballistic_conductance_1e15_S_m2": {"(001)": 0.637, "(100)": 0.471, "(110)": 0.457, "(101)": 0.496, "(111)": 0.476}}, "PBEsol": {"rho_lambda_1e-16_ohm_m2": {"along a": 17.6, "along c": 10.1, "mean": 14.1}, "mean_speed_1e5_m_s": 9.6, "ballistic_conductance_1e15_S_m2": {"(001)": 0.655, "(100)": 0.47, "(110)": 0.457, "(101)": 0.498, "(111)": 0.478}}, "LAK": {"rho_lambda_1e-16_ohm_m2": {"along a": 17.2, "along c": 11.0, "mean": 14.5}, "mean_speed_1e5_m_s": 10.0, "ballistic_conductance_1e15_S_m2": {"(001)": 0.618, "(100)": 0.474, "(110)": 0.46, "(101)": 0.495, "(111)": 0.475}}, "HSE06": {"rho_lambda_1e-16_ohm_m2": {"along a": 17.3, "along c": 10.8, "mean": 14.4}, "mean_speed_1e5_m_s": 11.1, "ballistic_conductance_1e15_S_m2": {"(001)": 0.625, "(100)": 0.471, "(110)": 0.458, "(101)": 0.495, "(111)": 0.474}}, "r²SCAN with spin–orbit coupling": {"rho_lambda_1e-16_ohm_m2": {"along a": 17.3, "along c": 11.3, "mean": 14.7}, "mean_speed_1e5_m_s": 9.66, "ballistic_conductance_1e15_S_m2": {"(001)": 0.601, "(100)": 0.467, "(110)": 0.454, "(101)": 0.489, "(111)": 0.47}}}, "at_0_K": {"Hall_coefficient_1e-10_m3_C": {"r²SCAN": {"equal_mean_free_paths": {"field along a": 1.6, "field along c": -0.756, "mean": 0.813}, "equal_relaxation_times": {"field along a": 1.31, "field along c": -0.49, "mean": 0.713}}}, "largest_change_of_a_component_with_finer_meshes_and_sheets_in_r²SCAN": {"equal_mean_free_paths": {"1e-10_m3_C": 0.003, "percent_of_the_largest_component": 0.2}, "equal_relaxation_times": {"1e-10_m3_C": 0.001, "percent_of_the_largest_component": 0.0}}}, "copper_calculated_likewise": {"Hall_coefficient_at_295_K_1e-10_m3_C": {"with_the_phonons'_scattering": {"r²SCAN": -0.399, "PBEsol": -0.389, "RPBE": -0.477}, "equal_mean_free_paths": {"r²SCAN": -0.357, "PBEsol": -0.358, "LAK": -0.35, "HSE06": -0.375}, "equal_relaxation_times": {"r²SCAN": -0.452, "PBEsol": -0.453, "LAK": -0.444, "HSE06": -0.472}}, "transverse_magnetoresistance_at_100_T_nm_percent": {"r²SCAN": 0.027, "PBEsol": 0.027, "LAK": 0.027, "HSE06": 0.028}}, "structure_in_r²SCAN": {"conventional_cell": {"lengths_A": [4.4494, 4.4494, 10.3291], "angles_deg": [90.0, 90.0, 90.0]}, "primitive_vectors_A": [[-2.2247, 2.2247, 5.1646], [2.2247, -2.2247, 5.1646], [2.2247, 2.2247, -5.1646]], "fractional_sites": [["Ca", 0.0, 0.0, 0.0], ["Au", 0.75, 0.25, 0.5], ["Au", 0.25, 0.75, 0.5], ["Ge", 0.3821, 0.3821, 0.0], ["Ge", 0.6179, 0.6179, 0.0]]}, "notes_on_the_results": {"doubts": ["In HSE06 the program warned of a possible lower state, with a gap or unpaired spins, though true metals can get that warning too. None was searched for.", "In r²SCAN its bands' parts of the mean Hall coefficient for equal paths nearly cancel, so unequal scattering could change even its sign."]}, "run_times": ["r²SCAN relaxation of the crystal, with a search for lower electronic states, in our DFT code (5 atoms): 618 s on 32 vCPUs (Intel Xeon).", "r²SCAN Fermi sheets at 295 K, with their orbits in a magnetic field, in our DFT code (5 atoms): 207 s on 16 vCPUs (AMD EPYC).", "r²SCAN Fermi sheets at 0 K, with their orbits in a magnetic field, in our DFT code, 2 runs (5 atoms): 40 to 76 s each on 16 vCPUs (Intel Xeon).", "PBEsol Fermi sheets at 295 K, with their orbits in a magnetic field, in our DFT code (5 atoms): 394 s on 16 vCPUs (Intel Xeon).", "LAK Fermi sheets at 295 K, with their orbits in a magnetic field, in our DFT code (5 atoms): 259 s on 16 vCPUs (Intel Xeon).", "HSE06 Fermi sheets at 295 K, with their orbits in a magnetic field, in our DFT code (5 atoms): 259 s on 16 vCPUs (Intel Xeon).", "r²SCAN with spin–orbit coupling Fermi sheets at 295 K, with their orbits in a magnetic field, in our DFT code (5 atoms): 180 s on 16 vCPUs (Intel Xeon)."]}